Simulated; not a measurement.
{"formula": "NdMn2", "space_group": "Ama2", "property": "magnetic ground state among collinear orders", "method": {"name": "r²SCAN", "program": "our DFT code", "known_error": "On metals of V to Ni other than oxides and halides in our tests, it told rightly whether a magnet has a net moment or is an antiferromagnet in 82 of 96, made strong magnets' net moments 14% too large on average, and gave moments to 13 of 22 that have no magnetic order. Its competing phases and elements may have used any of our builds. Put on one zero, their energies agreed within 0.13 meV per atom in nine of ten, but about one magnetic run in fifty ended in another state."}, "notes": ["The moments are spins alone, and a site's is that within a sphere whose radius is about 0.4 of its atom's shortest bond.", "A label such as Mn1 counts that element's sites, in the structure's order.", "Moments that are too large can reverse the polarisation's sign, as they do in iron.", "Nd is calculated as trivalent, with its 4f electrons held in the core, so their moment and levels are left out. Its PAW file is pslibrary's, regenerated with an added f projector that was set by agreement with VASP.", "In our tests r²SCAN made most magnetic metals' net moments too large, a few by over half. A weak moment can be several times too large, and even a large one may not be real.", "r²SCAN's large moments on Mn made several metals' volumes over 5% too large in our tests."], "caution": "Some of these results are doubtful; see the notes after them.", "structure": {"cell": {"a": 9.216, "b": 9.958, "c": 5.584}, "sites": [["Nd", "8c", 0.0644, 0.1668, 0], ["Mn", "4a", 0, 0, 0.4923], ["Mn", "4b", 0.25, 0.1602, 0.5088], ["Mn", "4b", 0.25, 0.4146, 0.2686], ["Mn", "4b", 0.25, 0.4175, 0.7683]], "relaxed_in": "r²SCAN", "starting_structure": "a calculated one from the Materials Project"}, "values": {"magnetic_order_without_4f_moments": "ferrimagnetic", "kind_of_order_is_decided_in_this_method": false, "net_moment_without_4f_moments_μB_per_formula_unit": 0.07, "magnetisation_without_4f_moments_T": 0.013, "site_moments_without_4f_moments_μB": {"Mn1": 3.98, "Mn3": 4.05, "Mn4": -3.93, "Mn2": -3.96}, "spin_polarisation_at_fermi_level_percent_without_4f_moments": -39, "list_of_orders": [{"order": "spins opposed in 2/3 of the Mn–Mn pairs at 2.68 Å, all at 2.80 Å, half at 2.82 Å, 2/3 at 4.92 Å and 5/7 at 4.97 Å", "energy_meV_per_magnetic_atom": -187}, {"order": "spins opposed in 2/3 of the Mn–Mn pairs at 2.68 Å, all at 2.80 Å, half at 2.82 Å, 2/3 at 4.92 Å and 4/7 at 4.97 Å", "energy_meV_per_magnetic_atom": -186}, {"order": "spins opposed in 2/3 of the Mn–Mn pairs at 2.68 Å, none at 2.80 Å, all at 2.82 Å, 2/3 at 4.92 Å and 4/7 at 4.97 Å", "energy_meV_per_magnetic_atom": -182}, {"order": "the ground state's order (spins opposed in 2/3 of the Mn–Mn pairs at 2.68 Å, half at 2.80 Å, 3/4 at 2.82 Å, 2/3 at 4.92 Å and half at 4.97 Å)", "energy_meV_per_magnetic_atom": -180}, {"order": "parallel spins on Mn with Nd opposed", "energy_meV_per_magnetic_atom": 0}]}, "ground_state": {"method": "r²SCAN", "program": "our DFT code", "energy_above_hull_meV_per_atom": 27}, "notes_on_the_results": {"notes": ["Another order lies about as low in the rougher runs, and the net moment is small, so the kind of order isn't decided.", "By their coarse meshes of k-points, the list's energies can be several meV off.", "The polarisation is averaged over about 0.1 eV, and is negative since it favours the minority spin.", "The crystal's relaxation began in space group Cmcm with 12 atoms in the primitive cell, and didn't keep that symmetry.", "Spins are opposed in all of the Mn1–Mn4 pairs at 2.75 Å and in none of the Mn2–Mn4 pairs at 2.76 Å.", "This is the lowest state found from 47 collinear starts. The list's distances and energies, per Mn, are from rougher runs with fewer k-points, on the structure relaxed from parallel spins. With the two compared states relaxed and with the full k-points, this state lies 212 meV per Mn below parallel spins. The order that is lowest in the list ends 0.8 meV per Mn above this one. The list leaves out further states, from −177 up.", "By our own fit to the orders' energies, the couplings compete. So a non-collinear order, which this search leaves out, may be lower."]}}